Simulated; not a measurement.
{"title": "The residual resistivity of Co (hcp) with H between the sites, 12.0 for each 100 of all its sites", "composition, at.%": {"Co": 89.3, "H": 10.7}, "the perfect crystal": "Co (hcp), P6_3/mmc (194)", "series": ["The residual resistivity of Co (hcp) with H between the sites", "The residual resistivity of Co (hcp) with defects, about 12 for each 100 of all the crystal's sites", "The residual resistivity of conductors with H between the sites, about 12 for each 100 of all the crystal's sites"], "method": "The Kubo–Greenwood formula, summed by our own script on the levels and velocities of plane-wave PAW DFT in VASP 6.6.1, in PBEsol, r²SCAN and LDA, all on structures that PBEsol relaxed at 400 eV on 2×2×2 k-points. Each method has one self-consistent run on each cell, on 8 other inequivalent k-points, at 400 eV, with a Gaussian smearing of 0.1 eV and the PBE PAW datasets H and Co. The moments are collinear and began parallel, but were free to turn over, and no other magnetic order was tried. Each spin's resistivity is fitted alone, and the two are combined in parallel, as if no spin flipped. PBEsol comes first, since r²SCAN tends to overestimate metals' moments. A periodic cell conducts perfectly by itself, so each one's conductivity, as a mean over directions, was summed with an added scattering rate η of 0.1 to 0.5 eV (a Lorentzian's half width), and fitted to 1/(ρ + aη) + cη. The result is the cells' mean ρ, and the extrapolation is our own. The atoms are at rest, so it leaves out phonons, as well as grain boundaries, surfaces, spin–orbit coupling and localisation beyond the cell.", "structures found by": "Three supercells of different shapes each had 192 Co sites. In each, 23 H atoms were put at random, but at least 2.1 Å apart, on images of one place. That place is the lowest that the learned potential PET-MAD found for a lone one, by relaxing it from 4 holes and points between neighbours. Each cell was shaken and relaxed on PET-MAD, and PBEsol then relaxed its atoms and its cell. The disorder is frozen in, and wasn't annealed. We didn't calculate whether the crystal would hold so much, or would hold it in this form, so a real film may instead have other defects, clusters or a second phase.", "our tests": "We compared about 680 of our results with about 3 defects for each 100 sites, in PBEsol, with the dilute limit by another method and program, which they needn't match exactly. In hosts with ample carriers, about 530 defects with no spin gave a median of 0.99 times that limit, with four fifths between 0.78 and 1.22 times, and all between 0.3 and 2.5. Another 70 weak scatterers, whose limit is under 5 µΩ·cm, gave 0.8 to 2.3 times, and 34 that were run with spin 0.2 to 1.9. In semimetals and other hosts with few carriers, 46 gave 0.1 to 3.3 times. That leaves out the cases that we call unresolved and ten whose guests lay in another place, and no larger amount was compared. The functionals share these errors, so their spread is no bound on them.", "lab check": "This method narrowly passed its lab check on crystals. r²SCAN (or PBEsol, for three with moments) was off by a factor of 1.32 on average, where our limit for passing is 1.35, against the measured residual resistivities of 21 crystals with 2 to 26% of vacancies or solutes. It gave 0.6 to 1.3 times the measured value, but 3.5 times for one nitride whose perfect crystal is unstable. It put in the right order all ten pairs that differ only in amount, and whose measured values differ by over 20%. None had interstitials or exchanged atoms, and none was of NiAl, TiN, Ru, Mo, Rh or Ir.", "doubts": ["Its moments began parallel, and its electrons' spins never flip. Unaligned moments or spin–orbit coupling could raise the value. r²SCAN tends to overestimate metals' moments.", "Some of these results are doubtful; see the notes after them."], "results": {"PBEsol": {"the same from each cell alone, µΩ·cm": [9.7, 9.2], "the same from η of 0.2 to 0.6 eV, µΩ·cm": 12.4, "the same for each spin alone, along the starting moments and against them, as a mean over the cells with spin, µΩ·cm": [22, 17], "the same for the perfect crystal, which should give zero, µΩ·cm": 0.3, "the perfect crystal's for each spin alone, µΩ·cm": [0.3, 2.9], "states at the Fermi level, per eV and atom": 0.75, "the perfect crystal's states there": 0.84, "mean and largest size of an atom's moment, μB": [1.36, 1.63], "each cell's net moment and the sum of its atoms' moments' sizes, μB": [[292.2, 293.1], [291.2, 292.2], [290.9, 291.8]]}, "r²SCAN": {"the same from each cell alone, µΩ·cm": [15.0, 14.4, 13.9], "the same from η of 0.2 to 0.6 eV, µΩ·cm": 18.2, "the same for each spin alone, along the starting moments and against them, as a mean over the cells with spin, µΩ·cm": [38, 23], "the same for the perfect crystal, which should give zero, µΩ·cm": 0.0, "the perfect crystal's for each spin alone, µΩ·cm": [0.0, 4.2], "states at the Fermi level, per eV and atom": 0.66, "the perfect crystal's states there": 0.76, "mean and largest size of an atom's moment, μB": [1.56, 1.85], "each cell's net moment and the sum of its atoms' moments' sizes, μB": [[334.1, 335.0], [335.3, 336.2], [333.5, 334.4]]}, "LDA": {"the same from each cell alone, µΩ·cm": [7.6, 8.1, 7.4], "the same from η of 0.2 to 0.6 eV, µΩ·cm": 10.7, "the same for each spin alone, along the starting moments and against them, as a mean over the cells with spin, µΩ·cm": [15, 16], "the same for the perfect crystal, which should give zero, µΩ·cm": 0.6, "the perfect crystal's for each spin alone, µΩ·cm": [0.9, 2.5], "states at the Fermi level, per eV and atom": 0.77, "the perfect crystal's states there": 0.87, "mean and largest size of an atom's moment, μB": [1.31, 1.56], "each cell's net moment and the sum of its atoms' moments' sizes, μB": [[280.2, 281.2], [279.7, 280.6], [279.8, 280.7]]}}, "the methods' range, as % of their mean": 65, "the resistivity over the number of defects for each 100 of all the sites, µΩ·cm": {"PBEsol": 0.78, "r²SCAN": 1.2, "LDA": 0.64}, "each element's rough share of the states at the Fermi level within the atoms' spheres, in PBEsol, %": {"Co": 100, "H": 0}, "the relaxed cells, in PBEsol": {"density, g/cm³": 9.32, "the perfect crystal's density, g/cm³": 9.5, "swelling over the perfect crystal with as many sites, % by volume (unsure by 0.5 points or more)": 2.2, "a guest's mean number of host atoms within 1.25 times its distance from the second nearest": {"Co": 6.0}, "the largest principal strain of any cell against the perfect crystal, at equal volumes, % (unsure by up to 2 points)": 0.2, "rms move of the atoms from their sites, Å": 0.03, "shortest and typical distance from an atom of the first element to the nearest of the second, Å": {"H–H": [2.46, 2.49], "H–Co": [1.73, 1.76], "Co–Co": [2.37, 2.41]}}, "the first cell": {"vectors, Å": [[11.122, 2.14, 3.978], [4.942, -0.003, -11.929], [-2.473, 12.846, 0.002]], "atoms, Å": [["H", 7.41, 4.28, 1.98], ["H", 12.36, 12.84, -5.96], ["H", 3.72, 2.14, -2.01], ["H", 8.62, 6.42, -7.95], ["H", 9.88, 4.27, -5.94], ["H", 1.23, 2.13, -0.01], ["H", 7.41, 4.29, -9.95], ["H", 7.41, 12.84, -3.97], ["H", 1.23, 10.7, -0.01], ["H", 13.59, 6.43, -5.94], ["H", 11.12, 6.43, -5.94], ["H", 6.16, 2.14, -7.94], ["H", 4.95, 8.57, 1.97], ["H", 8.66, 2.13, -0.01], ["H", 7.42, 12.84, -7.94], ["H", 6.19, 6.42, 1.98], ["H", 0.0, 4.3, -0.01], ["H", 0.0, 8.55, -3.97], ["H", 8.65, 10.7, -3.96], ["H", 6.16, 10.69, -7.95], ["H", 3.72, 10.7, 1.97], ["H", 9.9, 4.29, -0.01], ["H", 1.24, 10.7, -5.96], ["Co", 4.91, 1.4, -10.91], ["Co", 6.17, 0.68, -8.96], ["Co", 1.24, 3.58, -3.0], ["Co", 2.48, 2.89, -1.01], ["Co", 6.17, 3.57, -10.92], ["Co", 7.44, 2.83, -8.94], ["Co", 4.94, 5.75, -10.91], ["Co", 6.14, 5.02, -8.92], ["Co", 3.7, 7.85, -10.93], ["Co", 4.93, 7.14, -8.94], ["Co", 3.7, 3.57, -6.94], ["Co", 4.94, 2.85, -4.97], ["Co", 3.71, 3.6, -3.02], ["Co", 4.97, 2.87, -0.99], ["Co", 3.74, 3.56, 0.97], ["Co", 9.89, 2.84, -8.94], ["Co", 2.47, 5.72, -6.94], ["Co", 3.7, 5.0, -4.97], ["Co", 2.48, 5.71, -3.0], ["Co", 3.71, 5.01, -1.01], ["Co", 2.47, 5.74, 0.96], ["Co", 8.67, 4.97, -8.95], ["Co", 1.27, 7.83, -2.96], ["Co", 2.48, 7.14, -1.01], ["Co", 6.17, 7.84, -10.94], ["Co", 7.37, 7.15, -8.97], ["Co", 0.0, 10.02, -2.96], ["Co", 1.24, 9.24, -1.02], ["Co", 4.91, 9.97, -10.92], ["Co", 6.16, 9.24, -8.96], ["Co", 3.7, 12.12, -10.93], ["Co", 4.9, 11.42, -8.97], ["Co", 6.17, 3.6, -6.92], ["Co", 7.4, 2.86, -4.96], ["Co", 6.18, 3.58, -2.99], ["Co", 7.39, 2.86, -1.03], ["Co", 6.15, 3.54, 0.96], ["Co", 12.36, 2.82, -8.92], ["Co", 4.93, 5.72, -6.94], ["Co", 6.16, 5.0, -4.96], ["Co", 4.94, 5.71, -2.99], ["Co", 6.17, 5.0, -1.01], ["Co", 4.92, 5.69, 0.94], ["Co", 11.1, 4.97, -8.92], ["Co", 3.7, 7.85, -6.95], ["Co", 4.94, 7.14, -4.96], ["Co", 3.71, 7.85, -2.99], ["Co", 4.94, 7.14, -1.01], ["Co", 3.68, 7.84, 0.95], ["Co", 9.89, 7.14, -8.93], ["Co", 2.5, 9.97, -6.97], ["Co", 3.71, 9.27, -4.96], ["Co", 2.48, 9.99, -2.98], ["Co", 3.72, 9.27, -1.01], ["Co", 2.47, 9.95, 0.98], ["Co", 8.63, 9.26, -8.91], ["Co", 1.23, 12.16, -6.97], ["Co", 2.49, 11.43, -4.94], ["Co", 1.24, 12.13, -2.98], ["Co", 2.5, 11.43, -1.02], ["Co", 1.23, 12.16, 1.01], ["Co", 7.41, 11.42, -8.96], ["Co", 2.46, 1.41, -3.01], ["Co", 3.72, 0.69, -0.99], ["Co", 7.44, 1.4, -10.92], ["Co", 6.15, 13.57, -8.97], ["Co", 8.62, 3.54, -6.96], ["Co", 9.88, 2.83, -4.94], ["Co", 8.64, 3.57, -2.98], ["Co", 9.92, 2.84, -1.03], ["Co", 8.66, 3.56, 1.01], ["Co", 9.89, 2.84, 2.99], ["Co", 7.37, 5.7, -6.92], ["Co", 8.6, 5.01, -4.93], ["Co", 7.4, 5.72, -2.98], ["Co", 8.63, 5.02, -1.03], ["Co", 7.44, 5.73, 0.94], ["Co", 8.68, 5.0, 3.0], ["Co", 6.16, 7.84, -6.94], ["Co", 7.4, 7.14, -4.96], ["Co", 6.17, 7.85, -2.99], ["Co", 7.42, 7.14, -1.01], ["Co", 6.21, 7.87, 0.94], ["Co", 7.45, 7.17, 3.0], ["Co", 4.91, 9.97, -6.93], ["Co", 6.17, 9.26, -4.96], ["Co", 4.94, 9.99, -2.98], ["Co", 6.18, 9.28, -1.0], ["Co", 4.97, 10.01, 0.94], ["Co", 11.16, 9.31, -8.92], ["Co", 3.7, 12.13, -6.95], ["Co", 4.92, 11.41, -4.96], ["Co", 3.71, 12.13, -2.98], ["Co", 4.94, 11.42, -1.0], ["Co", 3.72, 12.16, 0.97], ["Co", 9.92, 11.44, -8.93], ["Co", 4.91, 1.41, -6.93], ["Co", 6.18, 0.71, -4.97], ["Co", 4.98, 1.41, -3.01], ["Co", 3.71, 13.56, -1.0], ["Co", 4.95, 1.43, 0.99], ["Co", 8.68, 13.57, -8.96], ["Co", 11.15, 3.53, -6.97], ["Co", 12.37, 2.85, -4.95], ["Co", 11.13, 3.57, -2.97], ["Co", 12.37, 2.85, -1.0], ["Co", 11.16, 3.55, 1.01], ["Co", 1.23, 0.68, -1.02], ["Co", 9.88, 5.7, -6.96], ["Co", 11.14, 4.97, -4.91], ["Co", 9.88, 5.71, -2.97], ["Co", 11.15, 5.02, -1.02], ["Co", 9.89, 5.75, 1.0], ["Co", -0.02, 2.85, -1.04], ["Co", 8.63, 7.88, -6.92], ["Co", 9.86, 7.16, -4.93], ["Co", 8.65, 7.84, -2.97], ["Co", 9.89, 7.14, -1.0], ["Co", 8.66, 7.86, 0.98], ["Co", 9.86, 7.17, 2.96], ["Co", 7.43, 9.96, -6.92], ["Co", 8.65, 9.25, -4.98], ["Co", 7.39, 9.96, -2.95], ["Co", 8.65, 9.27, -0.99], ["Co", 7.43, 10.0, 0.99], ["Co", 8.65, 9.29, 2.98], ["Co", 6.14, 12.14, -6.91], ["Co", 7.38, 11.4, -5.0], ["Co", 6.14, 12.12, -2.95], ["Co", 7.41, 11.41, -0.98], ["Co", 6.19, 12.13, 0.99], ["Co", 7.42, 11.42, 2.98], ["Co", 7.42, 1.41, -6.93], ["Co", 6.14, 13.58, -4.98], ["Co", 7.41, 1.43, -2.98], ["Co", 6.18, 13.52, -1.01], ["Co", 7.4, 1.4, 1.01], ["Co", 6.19, 13.55, 2.99], ["Co", 13.59, 3.55, -6.95], ["Co", 3.7, 0.71, -8.94], ["Co", 13.59, 3.57, -2.97], ["Co", 3.71, 0.71, -4.96], ["Co", 12.36, 5.68, -6.99], ["Co", 13.6, 4.96, -4.93], ["Co", 12.36, 5.71, -2.97], ["Co", 2.47, 2.85, -4.97], ["Co", 11.12, 7.89, -6.96], ["Co", 12.36, 7.17, -4.91], ["Co", 11.12, 7.85, -2.97], ["Co", 1.24, 5.0, -4.97], ["Co", 11.13, 7.85, 0.99], ["Co", 1.26, 5.03, -1.03], ["Co", 9.89, 9.99, -6.95], ["Co", 11.13, 9.28, -4.96], ["Co", 9.91, 9.97, -2.95], ["Co", 11.13, 9.24, -1.01], ["Co", 9.86, 9.98, 1.02], ["Co", 0.0, 7.14, -1.0], ["Co", 8.68, 12.12, -6.93], ["Co", 9.91, 11.42, -4.98], ["Co", 8.67, 12.14, -2.93], ["Co", 9.86, 11.43, -1.0], ["Co", 8.65, 12.13, 1.0], ["Co", -1.24, 9.27, -1.0], ["Co", 9.88, 1.45, -6.93], ["Co", 8.67, 13.58, -4.98], ["Co", 7.42, 14.3, -2.96], ["Co", 8.66, 13.56, -0.98], ["Co", 7.45, 14.25, 1.02], ["Co", 8.65, 13.55, 2.98], ["Co", 14.82, 5.68, -6.95], ["Co", 4.9, 2.86, -8.95], ["Co", 13.59, 7.89, -6.97], ["Co", 3.72, 5.02, -8.91], ["Co", 12.36, 9.99, -6.95], ["Co", 2.47, 7.14, -8.93], ["Co", 12.36, 9.98, -2.98], ["Co", 2.48, 7.13, -4.97], ["Co", 11.1, 12.11, -6.98], ["Co", 12.36, 11.38, -4.94], ["Co", 11.1, 12.12, -2.99], ["Co", 1.27, 9.26, -4.96], ["Co", 9.89, 14.27, -6.95], ["Co", 11.1, 13.57, -4.94], ["Co", 9.89, 14.28, -2.97], ["Co", -0.03, 11.44, -4.95], ["Co", 9.89, 14.27, 1.0], ["Co", -0.03, 11.43, -1.01], ["Co", 13.62, 12.11, -6.98], ["Co", 3.7, 9.26, -8.94], ["Co", 12.35, 14.29, -6.98], ["Co", 2.49, 11.43, -8.92]]}, "notes_on_the_results": {"doubts": ["In PBEsol, r²SCAN and LDA a higher range of η moves the value by over 20%.", "The methods differ by over 30%."]}, "run_times": ["relaxations with the learned potential PET-MAD, and not DFT, 5 runs (57 to 215 atoms): 26 to 40 s each on 4 vCPUs (AMD EPYC, Intel Xeon).", "PBEsol test for moments, in VASP, 4 runs (192 to 215 atoms): 2,437 to 3,417 s each on 32 vCPUs (AMD EPYC).", "PBEsol relaxation, in VASP, 8 runs (192 to 215 atoms): 842 to 5,859 s each on 32 vCPUs (AMD EPYC, Intel Xeon).", "r²SCAN single point with optical matrix elements, in VASP, 6 runs (192 to 215 atoms): 6,486 to 11,640 s each on 32 vCPUs (AMD EPYC, Intel Xeon).", "PBEsol single point with optical matrix elements, in VASP, 6 runs (192 to 215 atoms): 3,436 to 8,417 s each on 32 vCPUs (AMD EPYC, Intel Xeon).", "LDA single point with optical matrix elements, in VASP, 6 runs (192 to 215 atoms): 6,118 to 9,071 s each on 32 vCPUs (AMD EPYC)."]}